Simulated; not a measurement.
{"formula": "KMnOsO6", "space_group": "P312", "property": "electric field gradients and quadrupole couplings", "method": {"name": "r²SCAN", "program": "dft", "known_error": "These runs use the DFT code's usual PAW data, as the ground state did."}, "notes": ["The gradients are for atoms at rest. Vzz is the tensor's principal value of largest size. A coupling is the size of eQVzz/h, for the isotope's tabulated quadrupole moment Q (Stone, IAEA, INDC(NDS)-0833, 2021).", "Spin–orbit coupling is left out, which can move the gradients at and beside Os. In our tests it moved some heavy elements' by next to nothing, and Bi's in Bi₂Se₃ by over half.", "We haven't compared a gradient at Os with measurement, so the known error doesn't cover it.", "The gradient at Os depends on how its open d shell is filled, which spin–orbit coupling, left out here, can change. In our tests on four salts of Fe with nearly degenerate d orbitals, the splittings were mostly 1.6 to 3 times too large.", "The remaining notes are on the crystal's structure and ground state.", "With spin–orbit coupling a gap in r²SCAN is usually too narrow, so it needn't be nearer the real one than the gap without.", "The magnetic orders were compared without spin–orbit coupling, which is strong on Os, and can change which is lowest.", "r²SCAN can choose the wrong magnetic order, or give one to a crystal that really has none."], "caution": "Some of these results are doubtful; see the notes after them.", "structure": {"cell": {"a": 5.065, "c": 5.887}, "sites": [["K", "1a", 0, 0, 0], ["Mn", "1d", "1/3", "2/3", 0.5], ["Os", "1f", "2/3", "1/3", 0.5], ["O", "6l", 0.3954, 0, 0.6794]], "relaxed_in": "r²SCAN", "starting_structure": "a calculated one from the Alexandria database"}, "values": {"sites": {"K": {"Vzz_1e21_V_per_m2": -1.39, "asymmetry": 0.06, "isotope": "39K", "quadrupole_coupling_size_MHz": 2.03, "highest_NQR_line_MHz": 1.02}, "Mn": {"Vzz_1e21_V_per_m2": 0.5, "asymmetry": 0.99, "isotope": "55Mn", "quadrupole_coupling_size_MHz": 3.97, "highest_NQR_line_MHz": 1.05}, "Os": {"Vzz_1e21_V_per_m2": -29.0, "asymmetry": 0.26, "Vzz_axis": "along c", "isotope": "189Os", "quadrupole_coupling_size_MHz": 603, "highest_NQR_line_MHz": 305}, "O": {"Vzz_1e21_V_per_m2": -4.37, "asymmetry": 0.82, "isotope": "17O", "quadrupole_coupling_size_MHz": 2.7, "highest_NQR_line_MHz": 0.737}}}, "ground_state": {"method": "r²SCAN", "program": "dft", "energy_above_hull_meV_per_atom": 70, "magnetic_order": "antiferromagnetic"}, "notes_on_the_results": {"notes": ["By Löwdin's projections in the DFT code, Os's d orbitals hold 5.48 electrons, and dxy + dx²−y² − (dxz + dyz)/2 − dz² is −0.25, with z along the axis of Vzz. These counts move charge from anions to cations, so they compare only between sites with like neighbours, and to about 0.03 electron. A positive imbalance makes Vzz more positive, but uneven p orbitals, which aren't counted, often outweigh it.", "The gradients are those of the magnetic state, whose order, uneven filling of the orbitals or slight distortion can give a site a gradient or an asymmetry that the structure's symmetry forbids. Where it makes a site's atoms differ, the largest is given. Vzz runs from −1.39 to −1.05 at K and from −4.37 to +3.97 at O. An NQR line leaves out the hyperfine field of that order, which would split it.", "Where the asymmetry is near 1, Vzz's sign and axis say little.", "The remaining notes are on the crystal's structure and ground state.", "In its magnetic order, a distortion shifts atoms by up to 0.06 Å, which is averaged out in the structure that is given.", "The ground state's band edges weren't searched for again with spin–orbit coupling, so its gap with that may be too wide.", "Without a U, the gap in r²SCAN of a compound with moments on an open d shell can be several times too narrow."]}, "run_times": {"this_property": ["r²SCAN single point with electric field gradients (36 atoms, 128 k-points, spin-polarised): 64 s on 16 vCPUs (Intel Xeon).", "r²SCAN single point (36 atoms, 128 k-points, spin-polarised): 3.6 min on 16 vCPUs (Intel Xeon).", "Together these used 75 vCPU-minutes."]}}